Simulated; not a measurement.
{"formula": "Ba3Sb4O", "space_group": "P2_1/c", "property": "electric field gradients and quadrupole couplings", "method": {"name": "r²SCAN+rVV10", "program": "dft", "known_error": "In our tests on 74 crystals, 83 quadrupole couplings of various elements lay typically 10% from the measured ones, and within 25% four times in five, though small ones can be far off."}, "notes": ["The gradients are for atoms at rest. Vzz is the tensor's principal value of largest size. A coupling is the size of eQVzz/h, for the isotope's tabulated quadrupole moment Q (Stone, IAEA, INDC(NDS)-0833, 2021). A site's number counts its element's sites in the structure's order.", "Spin–orbit coupling is left out, which can move the gradients at and beside Sb. In our tests it moved some heavy elements' by next to nothing, and Bi's in Bi₂Se₃ by over half.", "The remaining notes are on the crystal's structure and ground state.", "Without spin–orbit coupling, a narrow gap in r²SCAN+rVV10 of a compound of Sb, Te, Hg or Tl can be too wide as well as too narrow."], "structure": {"cell": {"a": 7.003, "b": 12.828, "c": 13.003, "beta": 112.5}, "sites": [["Ba", "4e", 0.1125, 0.0536, 0.2228], ["Ba", "4e", 0.2957, 0.5586, 0.0463], ["Ba", "4e", 0.3131, 0.2325, 0.981], ["Sb", "4e", 0.1523, 0.1564, 0.6864], ["Sb", "4e", 0.2036, 0.7298, 0.7642], ["Sb", "4e", 0.2208, 0.6544, 0.5627], ["Sb", "4e", 0.4325, 0.0165, 0.8422], ["O", "4e", 0.3331, 0.0872, 0.4216]], "relaxed_in": "r²SCAN+rVV10", "starting_structure": "a calculated one from the Materials Project"}, "values": {"sites": {"Ba1": {"Vzz_1e21_V_per_m2": -11.5, "asymmetry": 0.68, "isotope": "137Ba", "quadrupole_coupling_size_MHz": 65.4, "highest_NQR_line_MHz": 35.1}, "Ba2": {"Vzz_1e21_V_per_m2": 8.76, "asymmetry": 0.45, "isotope": "137Ba", "quadrupole_coupling_size_MHz": 50.0, "highest_NQR_line_MHz": 25.8}, "Ba3": {"Vzz_1e21_V_per_m2": -9.5, "asymmetry": 0.39, "isotope": "137Ba", "quadrupole_coupling_size_MHz": 54.2, "highest_NQR_line_MHz": 27.8}, "Sb1": {"Vzz_1e21_V_per_m2": -38.7, "asymmetry": 0.66, "Vzz_axis": "at 89° to its shortest bond (to Sb)", "isotope": "121Sb", "quadrupole_coupling_size_MHz": 508, "highest_NQR_line_MHz": 142}, "Sb2": {"Vzz_1e21_V_per_m2": -44.8, "asymmetry": 0.6, "Vzz_axis": "at 88° to its shortest bond (to Sb)", "isotope": "121Sb", "quadrupole_coupling_size_MHz": 588, "highest_NQR_line_MHz": 166}, "Sb3": {"Vzz_1e21_V_per_m2": -41.3, "asymmetry": 0.43, "Vzz_axis": "at 85° to its shortest bond (to Sb)", "isotope": "121Sb", "quadrupole_coupling_size_MHz": 543, "highest_NQR_line_MHz": 158}, "Sb4": {"Vzz_1e21_V_per_m2": -45.1, "asymmetry": 0.32, "Vzz_axis": "at 90° to its shortest bond (to Sb)", "isotope": "121Sb", "quadrupole_coupling_size_MHz": 592, "highest_NQR_line_MHz": 174}, "O": {"Vzz_1e21_V_per_m2": 0.75, "asymmetry": 0.13, "isotope": "17O", "quadrupole_coupling_size_MHz": 0.466, "highest_NQR_line_MHz": 0.139}}}, "ground_state": {"method": "r²SCAN+rVV10", "program": "dft", "energy_above_hull_meV_per_atom": 0, "magnetic_order": "none"}, "notes_on_the_results": {"notes": ["By Löwdin's projections, Sb2's p orbital along the axis of Vzz holds 1.47 electrons, and the two across it 0.98 each on average; Sb3's p orbital along the axis of Vzz holds 1.48 electrons, and the two across it 1.00 each on average; Sb4's p orbital along the axis of Vzz holds 1.47 electrons, and the two across it 0.98 each on average. These counts move charge from anions to cations, so they compare only between sites with like neighbours, and to about 0.03 electron. In our tests such counts followed large changes of a gradient, but not always those of about 10%."]}, "run_times": {"this_property": ["r²SCAN+rVV10 single point with electric field gradients (32 atoms, 45 k-points): 32 s on 16 vCPUs (AMD EPYC).", "r²SCAN+rVV10 single point (32 atoms, 45 k-points): 51 s on 16 vCPUs (AMD EPYC).", "Together these used 22 vCPU-minutes."]}}